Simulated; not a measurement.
{"material": "amorphous SiO₂/largely crystalline HfO₂ with an oxide layer of 50% Bi and 50% La", "family": "dipole layers between amorphous silica and largely crystalline hafnia", "design": {"dopant": "La", "codopant": "Bi", "share": 50}, "added_cations_1e14_per_cm2": {"Bi": 3.63, "La": 3.63}, "method": "Learned potentials made this structure. NEP89 quenched the two films, and PET-MAD relaxed them, and then, with every mass set to 25 u, melted the middle of the stack at 5000 K, held it at 3200 K for 4.5 ps, cooled it to 1400 K in 9 ps and then to 100 K, and relaxed it. r²SCAN at 500 eV (PAW, Γ point, dipole correction) then relaxed it for up to 12 steps, towards 0.12 eV/Å. Atoms tagged 0 stayed where the potentials put them, and those tagged 2 moved as one body. The undoped stacks' and crystalline oxides' values were calculated beforehand in the DFT code, with the same PAW files. A threshold shift is the vacuum step of a blank, which is the same stack with a layer of HfO₂, less this stack's.", "check_against_measurements": "This method missed its check: for six elements, differences between mean shifts were 0.32 V off, where 0.25 was allowed and predicting no change gives 0.44. That supports a large change's direction, and not its size. The other quantities are unchecked. No measured shift was compared for Bi.", "limits": "There is no silicon channel, gate metal or fixed charge, and the layer was put at the interface by hand. The potentials have no explicit long-range electrostatics. PET-MAD's energies favour large dipoles more than r²SCAN's do, so it probably exaggerates differences between layers. The slab's free faces can set its gap. The melt's height is fixed by an assumed volume for each oxide, which the added thickness mostly repeats.", "note": "This is one small glass. Its step scatters from glass to glass by 0.6 to 1.2 V, depending on the layer, so only the mean of many is a prediction. A state's shares are as the DFT code divides it among the atoms, and another division would give other shares.", "zero_of_the_shifts": "The blank only adds HfO₂ to HfO₂, which should shift nothing, yet its vacuum step lies 0.26 ± 0.05 V from that of the stack with no layer, for an unknown cause. So the zero of these shifts is unsure by about that much, and those from the blank were mostly more negative than the measured ones.", "threshold_shift_of_all_cells_V": {"mean": -0.727, "standard_error": 0.077, "cells": 128, "mean_from_the_stack_with_no_layer": -0.463}, "r2SCAN": {"vacuum_step_hafnia_less_silica_eV": -1.8, "slab_gap_eV": 3.861, "highest_filled_state_shares": {"O": 0.8, "Si": 0.0, "Hf": 0.05, "La": 0.0, "Bi": 0.14}, "lowest_empty_state_shares": {"O": 0.41, "Si": 0.01, "Hf": 0.07, "La": 0.16, "Bi": 0.34}, "threshold_shift_V": 0.524, "largest_force_left_eV_per_angstrom": 0.061, "dopants": {"Bi": {"effective_coordination_number": 3.73, "oxygen_bond_angstrom": 2.19, "share_of_its_oxygens_on_Si": 0.44, "share_of_its_oxygens_on_Hf": 0.56}, "La": {"effective_coordination_number": 5.49, "oxygen_bond_angstrom": 2.436, "share_of_its_oxygens_on_Si": 0.63, "share_of_its_oxygens_on_Hf": 0.53}}, "Si_O_Si_bridges": 41, "oxygens_on_one_Si": 15, "O_O_bonds": 0}, "structure_from_the_learned_potentials": {"cell_angstrom": [10.5, 10.5, 30.0], "elements": "O O O O O O Si O Si Si Si O O O O O Si Si Si O O O O O O Si Si Si O O O Si O O O O Si O O O O Si O O O O Si Si O O Si Si O O Si O O O O O Si Si Si Si O O O Si O O O Si O O Hf O O Hf Hf Hf O O O Hf O O O O Hf O O O Hf O O Hf O O O O Hf O Hf O O Hf O O O O O O Hf Hf Hf O Hf Hf O O O Hf Hf O Hf O O O Hf O Hf O O O O O O O O Hf Hf O O Hf La O O O La Bi O O O O Bi La Bi Bi O O O O La O", "tags": "01000110010010111010110110011101111010000110111101110000110000011010101022221112112112212212212122211122122221112211111112221112121121212122221111111111111111111111", "positions_angstrom": [[2.609, 7.785, 8.462], [8.802, 4.724, 18.963], [5.663, 5.964, 8.678], [4.306, 8.141, 6.513], [8.296, 1.01, 6.35], [7.956, 7.026, 9.856], [9.474, 2.049, 11.299], [8.242, 5.737, 7.673], [5.286, 4.387, 8.612], [9.676, 2.491, 14.189], [10.488, 8.053, 6.627], [6.395, 3.799, 7.603], [3.306, 2.369, 12.045], [2.153, 3.563, 5.893], [5.238, 3.981, 10.185], [1.271, 9.664, 9.572], [3.222, 3.036, 13.531], [8.825, 5.439, 6.187], [1.226, 8.084, 9.387], [3.838, 4.085, 7.95], [4.539, 1.14, 10.206], [10.186, 1.107, 14.897], [0.274, 1.742, 6.183], [0.874, 7.182, 14.913], [6.772, 5.51, 13.066], [6.728, 1.001, 6.68], [0.624, 3.317, 6.427], [3.28, 8.8, 12.132], [9.776, 5.227, 9.792], [9.984, 0.527, 10.982], [6.477, 1.127, 8.308], [5.679, 0.262, 9.446], [7.001, 6.332, 17.184], [6.599, 10.053, 10.601], [4.687, 2.855, 14.262], [6.797, 8.0, 7.697], [0.408, 4.129, 9.522], [1.538, 8.068, 6.109], [9.853, 0.628, 8.378], [2.889, 5.972, 6.438], [6.051, 10.086, 6.256], [7.82, 6.748, 13.112], [1.835, 1.463, 9.936], [4.785, 4.361, 5.533], [2.67, 7.673, 11.132], [1.783, 4.632, 10.211], [3.082, 1.172, 10.93], [0.443, 0.533, 9.652], [9.567, 6.902, 5.889], [10.225, 2.799, 10.094], [6.322, 9.428, 12.098], [9.394, 6.591, 10.547], [9.976, 4.324, 5.858], [4.895, 9.647, 8.578], [7.15, 6.618, 8.49], [6.222, 2.207, 5.696], [4.886, 8.684, 12.027], [0.267, 7.463, 10.592], [7.487, 4.775, 5.424], [0.604, 3.731, 7.982], [3.409, 4.463, 6.416], [5.507, 8.925, 7.259], [6.265, 3.812, 5.982], [2.228, 8.071, 15.081], [2.831, 10.319, 11.792], [0.049, 7.833, 8.279], [10.185, 2.573, 12.661], [2.859, 7.511, 6.878], [8.412, 6.903, 14.666], [9.984, 9.557, 6.278], [6.305, 0.2, 13.136], [9.77, 0.587, 6.771], [8.8, 3.656, 22.562], [1.807, 8.907, 22.569], [7.05, 10.321, 23.047], [3.55, 1.261, 24.576], [0.024, 4.808, 20.924], [4.775, 2.575, 16.389], [1.855, 3.662, 20.484], [5.302, 2.408, 24.15], [6.466, 1.42, 16.259], [5.432, 5.012, 18.984], [3.556, 8.952, 24.527], [10.394, 0.8, 19.143], [8.785, 9.989, 18.758], [1.804, 6.185, 22.759], [7.053, 6.512, 24.571], [0.083, 7.495, 20.712], [7.052, 5.07, 23.046], [1.803, 3.657, 22.565], [6.876, 7.591, 20.344], [5.305, 3.654, 22.563], [3.552, 10.32, 23.05], [5.492, 9.957, 18.867], [8.802, 8.905, 22.565], [7.217, 6.009, 19.125], [0.054, 6.511, 24.574], [5.301, 0.933, 22.762], [7.053, 1.262, 24.572], [3.414, 2.401, 20.201], [0.01, 6.008, 19.2], [1.621, 4.733, 18.799], [8.801, 2.408, 24.147], [3.554, 3.703, 24.521], [3.644, 7.687, 19.957], [1.804, 7.656, 24.151], [1.803, 0.935, 22.761], [0.052, 1.263, 24.574], [3.554, 6.51, 24.572], [8.695, 2.005, 18.891], [2.89, 8.526, 13.682], [3.552, 4.8, 20.944], [0.052, 10.322, 23.05], [3.553, 5.07, 23.045], [8.816, 8.7, 20.411], [3.48, 1.153, 16.468], [5.232, 3.574, 20.356], [1.526, 0.953, 15.806], [7.113, 4.778, 20.914], [3.163, 7.129, 15.997], [3.625, 4.19, 16.644], [5.303, 7.657, 24.147], [1.802, 2.408, 24.149], [0.052, 8.953, 24.525], [5.243, 8.798, 20.492], [6.905, 2.29, 20.632], [1.539, 10.006, 18.964], [8.802, 0.932, 22.759], [1.769, 8.598, 20.336], [5.301, 8.905, 22.562], [7.007, 0.904, 19.181], [7.128, 10.117, 20.872], [5.303, 6.182, 22.757], [8.93, 7.346, 18.835], [7.05, 8.954, 24.522], [0.829, 1.527, 17.5], [7.052, 3.705, 24.523], [0.24, 2.326, 20.398], [0.05, 3.704, 24.52], [0.052, 5.072, 23.047], [8.803, 7.657, 24.15], [8.803, 6.184, 22.759], [10.405, 10.064, 20.89], [8.766, 3.378, 20.457], [10.047, 8.082, 16.683], [7.911, 2.306, 11.272], [10.099, 3.825, 14.974], [7.328, 8.271, 12.66], [3.527, 6.13, 18.108], [3.542, 0.67, 18.879], [1.605, 9.43, 15.82], [10.087, 5.85, 16.906], [9.05, 6.374, 12.115], [1.305, 7.415, 18.461], [7.536, 0.397, 14.856], [1.552, 4.948, 15.504], [3.329, 5.515, 11.204], [8.217, 5.166, 15.922], [2.082, 2.48, 14.531], [8.026, 2.335, 14.144], [2.877, 4.624, 13.269], [3.54, 10.043, 20.912], [6.286, 3.324, 12.26], [5.418, 2.244, 18.515]]}, "structure_after_r2SCAN": {"cell_angstrom": [10.5, 10.5, 30.0], "elements": "O O O O O O Si O Si Si Si O O O O O Si Si Si O O O O O O Si Si Si O O O Si O O O O Si O O O O Si O O O O Si Si O O Si Si O O Si O O O O O Si Si Si Si O O O Si O O O Si O O Hf O O Hf Hf Hf O O O Hf O O O O Hf O O O Hf O O Hf O O O O Hf O Hf O O Hf O O O O O O Hf Hf Hf O Hf Hf O O O Hf Hf O Hf O O O Hf O Hf O O O O O O O O Hf Hf O O Hf La O O O La Bi O O O O Bi La Bi Bi O O O O La O", "tags": "01000110010010111010110110011101111010000110111101110000110000011010101022221112112112212212212122211122122221112211111112221112121121212122221111111111111111111111", "positions_angstrom": [[2.609, 7.785, 8.462], [8.144, 4.741, 18.52], [5.663, 5.964, 8.678], [4.306, 8.141, 6.513], [8.296, 1.01, 6.35], [7.892, 7.026, 9.877], [9.224, 2.012, 11.16], [8.242, 5.737, 7.673], [5.286, 4.387, 8.612], [9.227, 2.418, 14.073], [10.488, 8.053, 6.627], [6.395, 3.799, 7.603], [3.209, 2.482, 11.848], [2.153, 3.563, 5.893], [5.162, 4.006, 10.18], [1.216, 9.662, 9.6], [2.964, 3.112, 13.325], [8.825, 5.439, 6.187], [1.23, 8.067, 9.443], [3.838, 4.085, 7.95], [4.468, 1.203, 10.089], [9.761, 0.972, 14.613], [0.274, 1.742, 6.183], [0.502, 7.213, 14.581], [6.646, 5.468, 13.007], [6.728, 1.001, 6.68], [0.624, 3.317, 6.427], [3.094, 8.851, 11.968], [9.676, 5.206, 9.812], [9.91, 0.538, 10.977], [6.477, 1.127, 8.308], [5.639, 0.293, 9.422], [6.308, 6.241, 16.787], [6.476, 10.071, 10.619], [4.41, 2.918, 14.09], [6.797, 8.0, 7.697], [0.294, 4.104, 9.505], [1.538, 8.068, 6.109], [9.853, 0.628, 8.378], [2.889, 5.972, 6.438], [6.051, 10.086, 6.256], [7.635, 6.755, 13.013], [1.739, 1.501, 9.84], [4.785, 4.361, 5.533], [2.479, 7.775, 10.913], [1.657, 4.582, 10.234], [3.01, 1.238, 10.796], [0.384, 0.517, 9.653], [9.567, 6.902, 5.889], [10.053, 2.786, 10.028], [6.099, 9.384, 12.046], [9.32, 6.581, 10.559], [9.976, 4.324, 5.858], [4.895, 9.647, 8.578], [7.15, 6.618, 8.49], [6.222, 2.207, 5.696], [4.688, 8.603, 11.899], [0.162, 7.459, 10.595], [7.487, 4.775, 5.424], [0.604, 3.731, 7.982], [3.409, 4.463, 6.416], [5.507, 8.925, 7.259], [6.265, 3.812, 5.982], [1.851, 8.092, 14.819], [2.783, 10.415, 11.71], [0.049, 7.833, 8.279], [9.7, 2.685, 12.563], [2.859, 7.511, 6.878], [8.097, 6.986, 14.588], [9.984, 9.557, 6.278], [5.97, 0.092, 13.151], [9.77, 0.587, 6.771], [8.123, 3.715, 22.133], [1.13, 8.966, 22.14], [6.374, 10.38, 22.619], [2.874, 1.32, 24.147], [-0.646, 4.844, 20.505], [4.301, 2.629, 16.169], [1.196, 3.68, 20.074], [4.625, 2.467, 23.721], [6.077, 1.329, 16.349], [4.809, 5.012, 18.608], [2.879, 9.011, 24.098], [9.766, 0.843, 18.712], [8.175, 10.022, 18.262], [1.127, 6.244, 22.331], [6.376, 6.571, 24.143], [-0.602, 7.556, 20.31], [6.375, 5.13, 22.617], [1.126, 3.716, 22.136], [6.202, 7.654, 19.891], [4.629, 3.713, 22.134], [2.875, 10.379, 22.622], [4.787, 10.042, 18.442], [8.125, 8.964, 22.137], [6.577, 6.041, 18.73], [-0.623, 6.57, 24.145], [4.624, 0.992, 22.333], [6.376, 1.321, 24.143], [2.765, 2.431, 19.896], [-0.632, 6.033, 18.795], [0.968, 4.736, 18.387], [8.125, 2.468, 23.718], [2.877, 3.762, 24.092], [3.02, 7.741, 19.609], [1.128, 7.715, 23.723], [1.126, 0.994, 22.332], [-0.625, 1.322, 24.145], [2.878, 6.569, 24.143], [8.091, 2.047, 18.448], [2.612, 8.516, 13.467], [2.871, 4.873, 20.503], [-0.624, 10.381, 22.621], [2.876, 5.13, 22.617], [8.147, 8.77, 19.962], [3.09, 1.145, 16.08], [4.587, 3.597, 19.983], [1.147, 0.98, 15.469], [6.474, 4.834, 20.506], [2.726, 7.157, 15.785], [3.029, 4.114, 16.344], [4.626, 7.716, 23.719], [1.126, 2.467, 23.721], [-0.625, 9.012, 24.096], [4.612, 8.887, 20.071], [6.289, 2.338, 20.164], [0.858, 9.98, 18.554], [8.126, 0.991, 22.33], [1.117, 8.606, 19.939], [4.624, 8.964, 22.134], [6.358, 0.972, 18.631], [6.473, 10.172, 20.411], [4.626, 6.242, 22.328], [8.277, 7.372, 18.419], [6.373, 9.013, 24.093], [0.413, 1.566, 17.153], [6.376, 3.764, 24.095], [-0.409, 2.357, 19.983], [-0.627, 3.763, 24.092], [-0.624, 5.131, 22.618], [8.126, 7.716, 23.722], [8.127, 6.243, 22.331], [9.707, 10.148, 20.458], [8.118, 3.4, 20.029], [9.597, 8.149, 16.3], [7.646, 2.139, 11.052], [9.675, 3.665, 14.964], [7.134, 8.249, 12.55], [2.9, 6.121, 17.868], [2.832, 0.716, 18.525], [1.219, 9.468, 15.507], [9.589, 5.895, 16.604], [8.94, 6.376, 12.128], [0.729, 7.419, 18.142], [7.145, 0.32, 14.887], [1.058, 4.963, 15.183], [3.212, 5.548, 11.076], [7.719, 5.161, 15.688], [1.728, 2.499, 14.169], [7.581, 2.247, 14.102], [2.646, 4.705, 13.079], [2.865, 10.106, 20.496], [6.125, 3.256, 12.174], [4.725, 2.321, 18.207]]}, "run_times": ["melt and quench of 2 cells with the learned potential PET-MAD, 64 runs (164 atoms): 2,328 to 7,603 s each on 4 vCPUs (AMD EPYC, Intel Xeon).", "r²SCAN relaxation, 128 runs (164 atoms): 131 to 1,027 s each on 16 vCPUs (AMD EPYC, Intel Xeon).", "HSE06 single point, 4 runs (164 atoms): 417 to 1,067 s each on 16 vCPUs (AMD EPYC, Intel Xeon)."]}